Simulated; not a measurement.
{"formula": "CaSi", "space_group": "Pnma", "property": "relaxed structure and formation energy", "method": {"name": "r²SCAN", "program": "dft", "known_error": "On alloys and other crystals with few anions or none in our tests, it missed measured formation enthalpies by 0.05 eV per atom and volumes by 1.5% on average. Its competing phases and elements may have used any of our builds. Put on one zero, their energies agreed within 0.13 meV per atom in nine of ten, but about one magnetic run in fifty ended in another state."}, "notes": ["A learned potential took the relaxation's first steps, and DFT finished it. No distortion of lower symmetry was looked for, except any that an order of spins or orbitals brings, so the crystal may be unstable against one.", "The hull is built from a list of measured and predicted phases of these elements, in the same method. Most of those were relaxed by a learned potential and then loosely by DFT, which in a few left the potential's cell as it was.", "The states at the Fermi level are averaged over about 0.1 eV.", "The formation energy is relative to fcc Ca and diamond Si."], "values": {"formation_energy_eV_per_atom": -0.599, "energy_above_hull_meV_per_atom": 10, "cohesive_energy_eV_per_atom": 3.97, "band_gap_eV": 0.0, "states_at_fermi_level_per_eV_per_atom": 0.33, "unenhanced_sommerfeld_coefficient_mJ_per_K2_per_mol_of_atoms": 0.77, "density_g_per_cm3": 2.39, "volume_Å3_per_atom": 23.69, "magnetic_order": "none", "dimensions_of_bonding": 3, "is_polar": false, "nearest_neighbours_Å": {"Si–Si": 2.43, "Ca–Si": 3.07}, "neighbours": {"Ca": "7 Si at 3.07 to 3.27 Å and 8 Ca (4 at 3.68, 2 at 3.82 and 2 at 3.90 Å)", "Si": "2 Si at 2.43 Å (107° apart) and 7 Ca at 3.07 to 3.27 Å"}, "lowest_mixture_of_other_formulas": [{"formula": "Ca5Si4", "space_group": "C2/m", "share_of_atoms": 0.562, "formation_energy_eV_per_atom": -0.557, "structure_is_from": "Alexandria"}, {"formula": "Ca3Si4", "space_group": "P6_3/m", "share_of_atoms": 0.438, "formation_energy_eV_per_atom": -0.534, "structure_is_from": "the Materials Project"}], "energy_above_that_mixture_meV_per_atom": -52}, "measured": ["Measured on CaSi (orthorhombic, Cmcm): density 2.39 g/cm³ (298 K).", "Measured on CaSi (Cmcm): density 2.39 g/cm³.", "Measured on CaSi (Cmcm): formation enthalpy -99.21 kJ/mol (powder, 298 K, Knudsen effusion mass spectrometry and microbalance).", "Measured on CaSi (Cmcm): formation enthalpy -99.2 kJ/mol (give or take 0.023, at 298 K, from vapour pressures by Knudsen effusion).", "Measured on CaSi (Cmcm): volume 24.22 Å³/atom (diffraction)."], "structure": {"cell": {"a": 8.4, "b": 3.899, "c": 5.786}, "sites": [["Ca", "4c", 0.1801, 0.25, 0.1115], ["Si", "4c", 0.0372, 0.25, 0.6127]], "relaxed_in": "r²SCAN", "before_relaxation": {"source": "a calculated one from the Alexandria database", "space_group": "Pnma", "cell": {"a": 8.392, "b": 3.9, "c": 5.804}, "sites": [["Ca", "4c", 0.1798, 0.25, 0.1107], ["Si", "4c", 0.0369, 0.25, 0.6139]]}}, "notes_on_the_results": {"notes": ["The crystal lies 10 meV per atom above another structure of this formula, a measured one (COD 1537395) in space group Cmcm. That structure has a formation energy of −0.609 eV per atom and 23.7 Å³ per atom, and is listed with 4 atoms in its primitive cell. On its own mesh of k-points, that structure's gap is zero in r²SCAN.", "The relaxed crystal is itself among the listed phases.", "No moments survive from a start with parallel spins."]}, "run_times": {"relaxation_and_ground_state": ["The learned potential PET-MAD, first guess at the structure, which DFT may not use (8 atoms): 12 s on 4 vCPUs (AMD EPYC).", "r²SCAN single point, 4 runs (8 atoms): from 6 s (168 k-points, light settings) to 14 s (432 k-points) on 4 vCPUs (AMD EPYC), summing to 44 s.", "r²SCAN relaxation (8 atoms, 210 k-points, 5 steps): 7 s on 16 vCPUs (AMD EPYC).", "r²SCAN single point with band energies (8 atoms, 240 k-points, bands at 226 k-points): 8 s on 16 vCPUs (AMD EPYC).", "Together these used 7.7 vCPU-minutes."]}}